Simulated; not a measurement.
{"formula": "Sr5Ca3Si4", "space_group": "Pm", "property": "refractive index and optical absorption", "method": {"name": "r²SCAN by independent particles, moved to HSE06's gap, without excitons, local fields, phonons or spin–orbit coupling", "program": "dft", "known_error": "In our tests on 54 crystals with direct gaps over 1.2 eV, it missed the refractive index measured below the gap by 3% on average, while Abbe numbers were about a quarter too high, and absorption near the edge was often only half the measured."}, "values": {"refractive_index_at_long_wavelengths": 3.51, "electronic_permittivity": 12.3, "refractive_index_at_589_nm": 4.42, "refractive_index_at_589_nm_by_polarisation": {"along b": 3.88, "at 37° from c": 4.53, "at 37° from a": 4.81}, "birefringence_at_long_wavelengths": 0.026, "birefringence_at_589_nm": 0.929, "abbe_number": null, "onset_of_direct_absorption_at_1_per_μm_eV": 0.86, "onset_above_band_gap_eV": 0.02, "onset_of_direct_absorption_at_10_per_μm_eV": 1.68, "direct_absorption_at_589_nm_per_μm": 53, "efficiency_of_an_ideal_solar_cell_0.5_μm_thick_by_direct_absorption_percent": 25.9}, "structure": {"cell": {"a": 8.112, "b": 4.983, "c": 9.218, "beta": 90.7}, "sites": [["Sr", "1a", 0, 0, 0], ["Sr", "1a", 0.1273, 0, 0.3999], ["Sr", "1a", 0.4943, 0, 0.1363], ["Sr", "1b", 0.4601, 0.5, 0.4981], ["Sr", "1b", 0.9493, 0.5, 0.649], ["Ca", "1a", 0.62, 0, 0.7482], ["Ca", "1b", 0.329, 0.5, 0.894], ["Ca", "1b", 0.8246, 0.5, 0.244], ["Si", "1a", 0.2434, 0, 0.7261], ["Si", "1a", 0.7327, 0, 0.4264], ["Si", "1b", 0.2084, 0.5, 0.2074], ["Si", "1b", 0.7077, 0.5, 0.9245]], "relaxed_in": "r²SCAN", "starting_structure": "a calculated one from the Materials Project"}, "ground_state": {"method": "r²SCAN", "program": "dft", "energy_above_hull_meV_per_atom": 4, "magnetic_order": "none"}, "notes_on_the_results": {"notes": ["Every transition is moved up by 0.17 eV, which makes the least direct gap 0.84 eV, as in HSE06. That is also its band gap.", "The transition across r²SCAN's least direct gap, at Γ, is allowed: its Kane energy 2|p|²/m is 1.86 eV, as a mean over polarisations. That is summed over the 2 transitions within about 0.03 eV of the lowest.", "Some polarisation reaches 1 per μm at 0.84 eV, and at 1.50 eV all of them do, a spread of 0.66 eV. The first polarisation lies along b and the last along c, 90° apart.", "Up to 8 eV, the mean ε₂, smoothed, has peaks of 21 at 2.2 eV and 3.2 at 6.3 eV.", "Light of 589 nm lies above the direct gap, so the index there is the real part of a complex one, which we haven't tested and which can change fast with the wavelength. The mean index doesn't rise from 656 nm to 486, where it is 4.88 and 3.26, so it has no Abbe number.", "Sunlight (AM1.5G) offers 52.6 mA/cm² above the band gap of 0.84 eV, of which a film 500 nm thick on a mirror, with no reflection at its front, absorbs 51.1. With only the radiative loss of a perfect absorber with that gap, a film's efficiency would be 25.9%.", "The onsets share the error of HSE06's gap. In our tests on 27 semiconductors to which it gave under 1 eV, HSE06 missed the measured gap by 0.2 eV on average.", "The remaining notes are on the crystal's structure and ground state.", "At its size, the gap in r²SCAN is typically 20 to 40% too narrow, by our tests, and can be under half the real one."]}, "run_times": {"this_property": ["HSE06 single point with band energies (12 atoms, 48 k-points, bands at 5 k-points): 60 s on 16 vCPUs (AMD EPYC).", "r²SCAN single point with independent-particle optics, 2 runs (12 atoms, 90 k-points): 50 s (1 k-point for the optics, 60 empty bands) and 17 min (106 empty bands) on 4 vCPUs (AMD EPYC).", "Together these used 89 vCPU-minutes."]}}